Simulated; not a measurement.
{"formula": "Y2P", "space_group": "Pnma", "property": "optical response and colour of a metal", "method": {"name": "r²SCAN", "program": "dft", "known_error": "In our tests on 21 metals, its reflectance near 633 nm missed the measured one by 4 percentage points in the median, but by 19 to 28 in copper, TiN and AuAl₂, and in an earlier test by 38 in VN."}, "notes": ["The spectrum is that of independent particles, without local fields or spin–orbit coupling. The free electrons' damping isn't calculated, but taken as 0.1 eV. The transitions between bands are smeared by 0.1 eV, and their lifetimes, which would smooth peaks and dips, are left out.", "A reflectance is a flat surface's at normal incidence, and the colour is that of its mirror reflection in daylight. They and ε are means over polarisations. The film is free-standing and has that mean ε, and the sunlight is AM1.5G. The sphere is far smaller than the wavelength, and a value for a range is a mean over photon energy. The dip is the lowest clear local minimum from 390 to 750 nm, and its place is only rough.", "The lowest plasmon is taken as the first energy at which ε₁ rises through zero with an ε₂ under 2, or under 5 if that zero is sharp. The strongest peak of energy loss can lie far higher. Over 8 eV ε₁ often grazes zero, so the plasmon can be many eV wide, and another zero could have counted. Its energy hasn't been tested against measurement."], "caution": "The crystal's structure or ground state is in some doubt; see the notes after the results.", "structure": {"cell": {"a": 7.445, "b": 3.857, "c": 10.302}, "sites": [["Y", "4c", 0.028, 0.25, 0.1997], ["Y", "4c", 0.3213, 0.25, 0.9585], ["P", "4c", 0.1756, 0.25, 0.672]], "relaxed_in": "r²SCAN", "starting_structure": "a calculated one from the Alexandria database"}, "values": {"unscreened_plasma_energy_of_free_electrons_eV": 2.25, "polarisation_of_plasmon_and_onset": "none, as they are those of the mean ε", "lowest_plasmon_eV": 15.2, "interband_onset_eV": null, "reflectance_percent": {"450 nm": 35, "550 nm": 36, "633 nm": 43, "650 nm": 43}, "permittivity_at_633_nm": {"ε1": 2.2, "ε2": 11}, "dip_in_reflectance": {"wavelength_nm": 520, "reflectance_percent": 33}, "interband_ε2": {"0.5 eV": 27, "0.75 eV": 25, "1 eV": 25, "1.25 eV": 21, "1.5 eV": 17, "2 eV": 11, "3 eV": 11, "5 eV": 7.7}, "colour_CIELAB": {"L*": 68, "a*": 7, "b*": 2, "C*": 7}, "sunlight_absorbed_by_an_opaque_piece_percent": 55, "daylight_through_a_10_nm_film_percent": 42, "width_of_hyperbolic_range_eV": 0.0, "absorption_of_a_small_sphere_in_water_um2_per_um3": {"400 to 700 nm": 18, "700 to 1350 nm": 7.2}, "mean_interband_ε2_from_800_to_2500_nm": 23}, "ground_state": {"method": "r²SCAN", "program": "dft", "energy_above_hull_meV_per_atom": 94, "magnetic_order": "none"}, "notes_on_the_results": {"notes": ["The free electrons' plasma energy is 2.25 eV (2.3 along a, 2.2 along b and 2.2 along c). The mean ε₁ first rises through zero at 0.50 eV, but with an ε₂ of 32 that is too damped to count as a plasmon. The lowest zero that is sharp, or has little loss, is the plasmon at 15.20 eV.", "The mean ε₂ of the transitions between bands is already over 1 at 0.3 eV, the lowest energy that is looked at, so no onset is given. A clear window, in which it stays under 1 just above the plasmon, is looked for only where the plasmon lies under 5 eV.", "At 633 nm, by axis, ε is −1.2 + 10i along a, 6.9 + 11i along b and 0.73 + 12i along c. Depending on the polarisation, it reflects 45% along a, 38% along b and 44% along c, a contrast of 6 points by the unrounded values.", "Between 0.5 and 5 eV, a small sphere of it in water absorbs with its most prominent peak at 2.24 eV, where its cross-section for each volume is 20 μm² per μm³ and ε is 1.1 + 6.3i for the polarisation that absorbs most. By 5 eV that cross-section has risen further, to 51. The sphere's plasmon needs ε₁ near −3.5 and a small ε₂.", "From 1.36 eV to 2.14 eV, ε₁ is negative for one polarisation and positive for another, and that is the widest of several such stretches. But to count as hyperbolic it has to be larger in size than ε₂ in both, and no such range is 0.05 eV wide. Within that stretch it comes nearest at 1.56 eV, where ε is −2.8 + 16i along a, 4.4 + 13i along b and −2.3 + 16i along c.", "The remaining notes are on the crystal's structure and ground state.", "Another structure of this formula, one from Alexandria in space group R-3m, lies 30 meV per atom below the crystal."]}, "run_times": {"this_property": ["r²SCAN single point with independent-particle optics (12 atoms, 192 k-points, 96-point k-mesh for the optics, 178 bands, k·p interpolation between the k-points): 4.6 min on 4 vCPUs (Intel Xeon)."]}}